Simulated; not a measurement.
{"formula": "NaCrTiO4", "space_group": "Imma", "property": "altermagnetism and spin splitting", "method": {"name": "r²SCAN+U (U = 1 eV on Cr and 1.4 eV on Ti)", "program": "dft", "known_error": "Its classing of a given order agreed with a second analysis for all 137 antiferromagnets in our tests, so it is as sure as the calculated order and structure."}, "notes": ["These values belong to the calculated collinear order, which may well not be the real one, and another order would have others.", "In the calculated order, spins are parallel out to 3.07 Å, and opposed in all of the Cr–Cr pairs at 5.23 Å and in 4/5 at 6.06 Å. The real crystal's pattern can be another.", "The remaining notes are on the crystal's structure and ground state.", "In our tests on oxides, the gap in r²SCAN with a U missed measured ones by 0.5 eV on average, and was about as often too wide as too narrow.", "r²SCAN+U can choose the wrong magnetic order, or give one to a crystal that really has none."], "values": {"is_altermagnet": false, "largest_spin_moment_within_a_sphere_μB": 2.47, "best_other_order_less_best_altermagnet_meV_per_magnetic_atom": -3.6}, "structure": {"cell": {"a": 6.062, "b": 6.145, "c": 8.52}, "sites": [["Na", "4e", 0, 0.25, 0.6255], ["Cr", "4a", 0, 0, 0], ["Ti", "4c", 0.25, 0.25, 0.25], ["O", "8h", 0, 0.0409, 0.2365], ["O", "8i", 0.2127, 0.25, 0.0217]], "relaxed_in": "r²SCAN+U (U = 1 eV on Cr and 1.4 eV on Ti)", "starting_structure": "a calculated one from the Alexandria database"}, "ground_state": {"method": "r²SCAN+U", "program": "dft", "energy_above_hull_meV_per_atom": 47, "magnetic_order": "antiferromagnetic"}, "notes_on_the_results": {"notes": ["It isn't an altermagnet, since a translation takes one spin's atoms to the other's, which makes the two spins' bands the same at every k-point. Of the orders that were searched, the best altermagnet lies 3.6 meV per Cr higher. That compares the best order of each sort on the structure and k-points of the search's rougher runs, and so leaves out what each gains by relaxing."]}}